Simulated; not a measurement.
{"step": "CO2* → CO* + O*", "face": "TaSi₂(10-12)", "about": "Part of a network of reactions for the thermal atomic layer deposition of TaSi2 on itself. The slab was cut from the crystal at rev-vdW-DF2's lattice (a = 4.800, c = 6.586 Å), and is 7.6 Å thick, with its lowest 52% of atoms held and Si outermost. In rev-vdW-DF2 it had the lowest surface energy of 24 endings of 6 low-index faces that aren't polar, each in its smallest cell, at chemical potentials midway between those of the film's equilibria with its two neighbouring solids. In rev-vdW-DF2's tests of this slab with Cl, CO and an adatom, a finer k-mesh than the energies' moved an energy of adsorption by up to 0.009 eV (0.6%), a wider cell (where the site was the same) by 0.01 eV (0.7%), and more held layers by 0.06 eV (3.8%), where the percentages are of those energies' mean size.", "method": "Plane-wave PAW DFT in our DFT code. rev-vdW-DF2 made the structures and vibrations, from starts that learned potentials proposed, and r²SCAN+rVV10, optB88-vdW and RPBE are single points on those structures. optB88-vdW is close kin to rev-vdW-DF2, so their agreement shows little, and RPBE has no dispersion, so it binds large fragments too weakly. A star marks what is adsorbed. Each fragment is alone in its cell on a clean face, where a film that grows is crowded and rough. Energies are electronic, with no zero-point energy unless they say so. The slab is Ta27Si60, with its lowest 45 atoms held, in a cell of 1.53 nm² by 22.5 Å, with a dipole correction. Its k-mesh is 2×2 shifted for structures and 3×3 shifted for energies, which are extrapolated from a Gaussian smearing of 0.2 eV. Each energy had a search for lower electronic states. rev-vdW-DF2's also tested for a magnet, and the other methods have spin only where it found one. Wavenumbers are with the slab held still, so by the reduced mass the stretch of a bond to one of its atoms is too low, by up to about half where that atom is much the lighter. Reactants and products are each at their lowest found, and apart, from runs that aren't among those timed here. Free molecules and solids were relaxed in rev-vdW-DF2 too, in cells and meshes of their own, and each method has one cutoff for them and the slab. Atoms count as bonded within 1.22 times the sum of their covalent radii plus 0.1 Å, and hollows of different stacking aren't told apart.", "search": "The learned potential PET-MAD began 18 scans and 40 guesses with the bonds half made, and refined the lowest, which it also tried at 24 other places. Another learned potential climbed from 32 copies of the lowest tops. DFT tried 3 of the lowest paths, and a lower one may exist. Moves between sites and conformers are taken to be faster than the step. One calculator jumped between all these structures, which is the likely cause of any warning on its trajectory's energy.", "known_errors": ["Against 15 barriers of small molecules on Ru, Rh, Ir and NiAl, derived from measurements (three are those of functionals that match molecular beams, one of them RPBE), the mean absolute error was 0.41 eV (46% of the mean size) in rev-vdW-DF2, 0.50 (55%) in r²SCAN+rVV10, 0.35 (39%) in optB88-vdW and 0.16 (18%) in RPBE. On average rev-vdW-DF2 put the 7 from the gas 0.56 eV (77%) too low, the 5 splittings on the surface 0.29 eV (31%) too low and the 3 recombinations 0.28 eV (22%) too high. In rev-vdW-DF2, 29 differences between them of over 0.2 eV (0.87 on average) were 58% off, and 86% had the right sign. So rev-vdW-DF2 missed our pass mark (0.2 eV and 25%, with differences under 50% off and 85% right in sign). RPBE met it. Trends between faces are barely tested. No measured case had a halogen, a precursor or a large ligand, or was on Mo or a silicide.", "A random 162 steps were searched again on PET-MAD alone, about three times as hard and from another seed. In rev-vdW-DF2 its top was over 0.1 eV lower (about 14% of a typical barrier) in 24, and that much higher in 11. Only 10 of the lower ones were converged saddles that lead to the products, and those were at most 0.5 eV lower.", "As a test of the program alone, VASP made r²SCAN+rVV10 single points on the same structures for 1099 steps of smaller fragments without spin. Its barriers differed from our DFT code's by a mean 0.004 eV (0.6% of their mean size), and by at most 0.03."], "outcome": "The top is a saddle that was converged on DFT's forces, with a negative curvature along its mode. DFT relaxations from its two sides gave the structures before and after it. Those could stop at 0.05 eV/Å, so either may be a shelf and no true minimum.", "top_above_the_reactants_eV": {"rev-vdW-DF2": 0.5, "r²SCAN+rVV10": 0.62, "optB88-vdW": 0.42, "RPBE": 0.26, "range": "0.36 eV, 80% of their mean size (0.20 eV without RPBE)"}, "top_above_the_free_molecule_eV": {"rev-vdW-DF2": -0.16, "r²SCAN+rVV10": -0.16, "optB88-vdW": -0.28, "RPBE": 0.53, "range": "0.81 eV, 287% of their mean size (0.12 eV without RPBE)", "signs": "differ, but only by RPBE's"}, "reaction_energy_eV": {"rev-vdW-DF2": -1.49, "r²SCAN+rVV10": -1.47, "optB88-vdW": -1.57, "RPBE": -1.62, "range": "0.15 eV, 10% of their mean size (0.10 eV without RPBE)", "signs": "agree"}, "rates": {"about": "By transition-state theory, at kT/h over the highest in free energy of the top and the two sides, with no tunnelling, diffusion or count of equivalent paths. Where two fragments meet, a constant is per site, and is to be multiplied by both coverages. The adsorbate's atoms vibrate harmonically on a rigid slab, with imaginary modes and those under 50 cm⁻¹ raised to that, which understates the entropy of what is loosely bound.", "°C": [200, 300, 400], "forward": {"rev-vdW-DF2_zero_point_change_to_the_top_eV": -0.06, "rev-vdW-DF2_prefactor_over_the_top_at_300_°C_per_s": "8.8e+13", "log10_rate_constant_per_s": {"rev-vdW-DF2": [9.1, 10.1, 10.7], "r²SCAN+rVV10": [7.8, 9.0, 9.8], "optB88-vdW": [9.9, 10.7, 11.3], "RPBE": [11.7, 12.2, 12.5], "range": [3.9, 3.2, 2.7], "range_without_RPBE": [2.1, 1.7, 1.5]}}, "backward": {"rev-vdW-DF2_zero_point_change_to_the_top_eV": -0.02, "rev-vdW-DF2_prefactor_over_the_top_at_300_°C_per_s": "7.5e+12", "log10_rate_constant_per_s": {"rev-vdW-DF2": [-8.1, -4.4, -1.8], "r²SCAN+rVV10": [-9.2, -5.3, -2.6], "optB88-vdW": [-8.2, -4.5, -1.9], "RPBE": [-6.9, -3.5, -1.0], "range": [2.3, 1.8, 1.6], "range_without_RPBE": [1.1, 0.9, 0.8]}}, "from_the_gas": {"about": "Of an ideal gas that is trapped at every collision, and then either leaves or takes this step, on 15 sites a nm².", "collisions_per_site_and_s_at_10_Pa": [12000.0, 11000.0, 10000.0], "log10_chance_per_collision": {"rev-vdW-DF2": [-0.9, -1.1, -1.2], "r²SCAN+rVV10": [-0.9, -1.1, -1.2], "optB88-vdW": [-0.1, -0.3, -0.5], "RPBE": [-8.2, -7.1, -6.4], "range": [8.1, 6.8, 5.9], "range_without_RPBE": [0.8, 0.8, 0.7]}}}, "in_rev-vdW-DF2": {"apart": {"CO2*": "O to 1 Ta; C to 1 Si and 2 Ta; O to 1 Si", "CO*": "C to 1 Ta", "O*": "O to 1 Si and 2 Ta"}, "along_the_path": {"before": {"eV_against_the_top_on_the_structures_mesh": -0.36, "parting_O1–C2_Å": 1.39, "bonded": "O to 1 Si; C to 1 Ta"}, "top": {"eV_against_the_top_on_the_structures_mesh": 0.0, "parting_O1–C2_Å": 1.89, "bonded": "O to 1 Si; C to 1 Ta"}, "after": {"eV_against_the_top_on_the_structures_mesh": -0.97, "parting_O1–C2_Å": 2.52, "bonded": "O to 1 Si and 1 Ta; C to 1 Ta"}}, "at_the_top": {"bonds_to_the_slab_Å": {"O1–Si(s)": [1.6], "C2–Ta(s)": [2.23]}, "own_bonds_Å": {"C2–O3": 1.16}, "bader_charge_e": -1.52, "bader_charges_e": {"O1": -1.3, "C2": 0.9, "O3": -1.12}, "work_function_eV": {"clean": 4.94, "with_it": 5.34}, "d_band_centre_of_the_bonded_atoms_when_clean_eV": 0.61, "largest_move_of_a_slab_atom_Å": 0.24, "wavenumbers_cm-1": "207i 67 113 138 243 410 418 766 1918", "structure_Å": "O1 0.00 0.00 1.11; C2 -0.71 -1.75 1.08; O3 -0.98 -2.05 2.17; Si(s) 0.42 0.63 -0.30; Ta(s) -0.52 -2.08 -1.12"}}, "notes": ["In RPBE the reactant lies above the free molecule at this structure, so that method's rates here mean little.", "No barrier was sought between the gas and its adsorbed state."], "doubts": ["Some of these results are doubtful; see the notes after them."], "notes_on_the_results": {"doubts": ["CO2* moves an atom of the slab by 1.4 Å, so it doesn't simply lie on the face as that was cut.", "O* moves an atom of the slab by 0.77 Å, so it doesn't simply lie on the face as that was cut."]}, "run_times": ["a search for a fragment's poses with the learned potential PET-MAD (90 atoms): 370 s on 16 vCPUs (AMD EPYC).", "a search for a step's saddles with the learned potential PET-MAD (90 atoms): 1,579 s on 16 vCPUs (AMD EPYC).", "rev-vdW-DF2 search for a saddle and its ends in our DFT code, with the learned potential PET-MAD choosing the steps, 2 runs (90 atoms): 453 to 577 s each on 16 vCPUs (AMD EPYC).", "rev-vdW-DF2 relaxation of a slab in our DFT code (87 atoms): 36 s on 16 vCPUs (AMD EPYC).", "rev-vdW-DF2 single point on a slab in our DFT code, with a search for lower electronic states, 3 runs (87 to 90 atoms): 24 to 279 s each on 16 vCPUs (AMD EPYC).", "r²SCAN+rVV10 single point on a slab in our DFT code, with a search for lower electronic states, 2 runs (87 to 90 atoms): 109 to 169 s each on 16 vCPUs (AMD EPYC).", "optB88-vdW single point on a slab in our DFT code, with a search for lower electronic states, 2 runs (87 to 90 atoms): 45 to 88 s each on 16 vCPUs (AMD EPYC, Intel Xeon).", "RPBE single point on a slab in our DFT code, with a search for lower electronic states, 2 runs (87 to 90 atoms): 39 to 162 s each on 16 vCPUs (AMD EPYC, Intel Xeon).", "searches for saddles and their ends with a learned potential, and not DFT (90 atoms): 8 s on one shared H100.", "rev-vdW-DF2 force constants of an adsorbate by finite differences in our DFT code (90 atoms): 393 s on 16 vCPUs (AMD EPYC)."]}